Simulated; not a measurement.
{"formula": "SrB2S4", "space_group": "R-3", "property": "relaxed structure and formation energy", "method": {"name": "r²SCAN", "program": "dft", "known_error": "On compounds other than oxides and halides in our tests, it missed measured formation enthalpies by 0.06 eV per atom and volumes by 1.6% on average. Its competing phases and elements may have used any of our builds. Put on one zero, their energies agreed within 0.13 meV per atom in nine of ten, but about one magnetic run in fifty ended in another state."}, "notes": ["A learned potential took the relaxation's first steps, and DFT finished it. No distortion of lower symmetry was looked for, except any that an order of spins or orbitals brings, so the crystal may be unstable against one.", "The hull is built from a list of measured and predicted phases of these elements, in the same method. Most of those were relaxed by a learned potential and then loosely by DFT, which in a few left the potential's cell as it was.", "A label such as Sr1 counts that element's sites, in the structure's order.", "A real form can lie above another if it is made at high pressure or temperature. DFT can also misrank two forms, as r²SCAN puts rutile above anatase, and hcp Co above bcc.", "The gap in r²SCAN is typically 20 to 30% too narrow, by our tests."], "caution": "Some of these results are doubtful; see the notes after them.", "structure": {"cell": {"a": 8.687, "c": 21.778}, "sites": [["Sr", "3a", 0, 0, 0], ["Sr", "6c", 0, 0, 0.1937], ["B", "18f", 0.0333, 0.2159, 0.5816], ["S", "18f", 0.0353, 0.2305, 0.4146], ["S", "18f", 0.0437, 0.28, 0.9072]], "relaxed_in": "r²SCAN", "before_relaxation": {"source": "a measured one from the Crystallography Open Database", "space_group": "R-3", "cell": {"a": 8.605, "c": 21.542}, "sites": [["Sr", "3a", 0, 0, 0], ["Sr", "6c", 0, 0, 0.195], ["B", "18f", 0.0314, 0.2159, 0.5822], ["S", "18f", 0.0338, 0.2284, 0.4124], ["S", "18f", 0.0447, 0.2813, 0.9075]]}}, "values": {"formation_energy_eV_per_atom": -1.088, "energy_above_hull_meV_per_atom": 13, "cohesive_energy_eV_per_atom": 4.8, "band_gap_eV": 3.32, "gap_is_direct": true, "least_direct_gap_eV": 3.32, "density_g_per_cm3": 2.49, "volume_Å3_per_atom": 22.59, "magnetic_order": "none", "dimensions_of_bonding": 3, "is_polar": false, "nearest_neighbours_Å": {"B–S": 1.79, "Sr–S": 3.04}, "neighbours": {"Sr1": "6 S at 3.04 Å [SrS₆ octahedron, angles 81 to 99°]", "Sr2": "9 S (3 at 3.16, 3 at 3.19 and 3 at 3.59 Å)", "B": "3 S (1 at 1.79 and 2 at 1.81 Å)", "S1": "2 B at 1.81 Å (113° apart) and 1 Sr at 3.59 Å", "S2": "1 B at 1.79 Å and 3 Sr (1 at 3.04, 1 at 3.16 and 1 at 3.19 Å)"}, "shortest_distances_of_other_pairs_Å": {"Sr–B": 3.92}, "lowest_mixture_of_other_formulas": [{"formula": "Sr3B2S6", "space_group": "C2/c", "share_of_atoms": 0.524, "formation_energy_eV_per_atom": -1.614, "structure_is_from": "the Materials Project"}, {"formula": "B2S3", "space_group": "Cm", "share_of_atoms": 0.476, "formation_energy_eV_per_atom": -0.5, "structure_is_from": "our own calculations"}], "energy_above_that_mixture_meV_per_atom": -5}, "measured": ["Measured at an unlisted temperature: a = 8.605 Å and c = 21.542 Å (Hammerschmidt et al., Zeitschrift für anorganische und allgemeine Chemie, 2003; COD 1511644). The relaxed volume is 3.0% larger. In the measured cell, the relaxed fractional coordinates put every atom within 0.05 Å of its measured place.", "Measured: volume 21.93 Å³/atom (diffraction)."], "notes_on_the_results": {"notes": ["Through its 6 S, Sr1 shares faces with 2 Sr, and corners with 6 Sr (Sr–S–Sr 141°) and 6 B. Through its 9 S, Sr2 shares a face with 1 Sr, edges with 3 Sr and 3 B, and corners with 3 Sr and 6 B. Through its 3 S, B shares an edge with 1 Sr, and corners with 3 Sr and 2 B (B–S–B 113°).", "The formation energy is relative to fcc Sr (ferromagnetic in r²SCAN, unlike the real metal; the moments lower that metal by about 8 meV per Sr atom), α-rhombohedral B and orthorhombic S₈.", "The crystal lies 13 meV per atom above another structure of this formula, a measured one (COD 4027828) in space group P2_1/c. That structure has a formation energy of −1.101 eV per atom and 19.0 Å³ per atom, and is listed with 28 atoms in its primitive cell. On its own mesh of k-points, that structure's gap is 3.1 eV in r²SCAN.", "The relaxed crystal is itself among the listed phases, one from the Materials Project, and the Materials Project or the COD lists a sample in its space group.", "No moments survive from a start with parallel spins.", "The band gap is direct, at the zone-boundary point k = (0, 0.5, 1). Here k is in the reciprocal axes of the conventional cell."]}, "run_times": {"relaxation_and_ground_state": ["r²SCAN single point (21 atoms, 25 k-points, spin-polarised): 12 s on 4 vCPUs (AMD EPYC).", "r²SCAN single point (21 atoms, 98 k-points): 6 s on 16 vCPUs (AMD EPYC).", "r²SCAN relaxation (21 atoms, 25 k-points, 6 steps): 8 s on 16 vCPUs (AMD EPYC).", "r²SCAN single point with band energies, 2 runs (21 atoms, 3×3×3 k-mesh): 8 s (bands at 38 k-points) and 10 s (bands at 44 k-points) on 16 vCPUs (AMD EPYC).", "r²SCAN single point with band energies (21 atoms, 3×3×3 k-mesh, bands at 15 k-points): 10 s on 4 vCPUs (AMD EPYC).", "Together these used 10 vCPU-minutes."]}}